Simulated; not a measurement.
{"formula": "Sc6AsP3", "space_group": "P2_1/m", "property": "relaxed structure and formation energy", "method": {"name": "r²SCAN", "program": "dft", "known_error": "On compounds other than oxides and halides in our tests, it missed measured formation enthalpies by 0.06 eV per atom and volumes by 1.6% on average. Its competing phases and elements may have used any of our builds. Put on one zero, their energies agreed within 0.13 meV per atom in nine of ten, but about one magnetic run in fifty ended in another state."}, "notes": ["A learned potential took the relaxation's first steps, and DFT finished it. No distortion of lower symmetry was looked for, except any that an order of spins or orbitals brings, so the crystal may be unstable against one.", "The hull is built from a list of measured and predicted phases of these elements, in the same method. Most of those were relaxed by a learned potential and then loosely by DFT, which in a few left the potential's cell as it was.", "In our tests the cohesive energies of 22 transition metals missed by 0.4 eV per atom on average, and a compound carries its elements' errors in proportion.", "The states at the Fermi level are averaged over about 0.1 eV.", "A label such as Sc1 counts that element's sites, in the structure's order.", "The formation energy is relative to hcp Sc (ferromagnetic in r²SCAN, unlike the real metal; the moments lower that metal by about 40 meV per Sc atom), black As (not its usual form) and black P (measured enthalpies usually start from red P or else from white P, which lies higher).", "Our list of phases has no other structure of this formula, so none was compared."], "values": {"formation_energy_eV_per_atom": -1.316, "energy_above_hull_meV_per_atom": 84, "cohesive_energy_eV_per_atom": 5.04, "band_gap_eV": 0.0, "states_at_fermi_level_per_eV_per_atom": 0.6, "unenhanced_sommerfeld_coefficient_mJ_per_K2_per_mol_of_atoms": 1.42, "density_g_per_cm3": 3.62, "volume_Å3_per_atom": 20.1, "magnetic_order": "none", "dimensions_of_bonding": 3, "is_polar": false, "nearest_neighbours_Å": {"Sc–P": 2.52, "Sc–As": 2.79}, "neighbours": {"Sc1": "4 P (2 at 2.53, 1 at 2.55 and 1 at 3.05 Å) and 6 Sc at 2.97 to 3.44 Å [ScP₄ tetrahedron, uneven bonds, angles 99 to 116°]", "Sc2": "4 P (1 at 2.58, 2 at 2.63 and 1 at 2.65 Å) and 9 Sc at 3.32 to 3.62 Å", "Sc3": "2 P at 2.68 Å, 3 As (2 at 2.80 and 1 at 2.84 Å) and 6 Sc at 3.33 to 3.54 Å [ScP₂As₃ square pyramid]", "Sc4": "3 P (1 at 2.55 and 2 at 2.62 Å), 2 As at 2.86 Å and 7 Sc at 3.36 to 3.62 Å", "Sc5": "4 P (2 at 2.52, 1 at 2.60 and 1 at 2.89 Å) and 4 Sc (1 at 2.99, 1 at 3.40 and 2 at 3.46 Å) [ScP₄ tetrahedron, uneven bonds, angles 96 to 122°]", "Sc6": "3 P (1 at 2.62 and 2 at 2.73 Å), 2 As at 2.79 Å and 8 Sc at 3.29 to 3.62 Å", "As": "7 Sc at 2.79 to 2.86 Å", "P1": "7 Sc at 2.55 to 2.89 Å", "P2": "6 Sc at 2.52 to 2.62 Å", "P3": "7 Sc (6 at 2.53 to 2.68 and 1 at 3.05 Å)"}, "lowest_mixture_of_other_formulas": [{"formula": "Sc3P2", "space_group": "Pnma", "share_of_atoms": 0.75, "formation_energy_eV_per_atom": -1.425, "structure_is_from": "the Materials Project"}, {"formula": "Sc3As2", "space_group": "Pnma", "share_of_atoms": 0.25, "formation_energy_eV_per_atom": -1.324, "structure_is_from": "the Materials Project"}], "energy_above_that_mixture_meV_per_atom": 84}, "structure": {"cell": {"a": 10.475, "b": 3.829, "c": 10.683, "beta": 110.26}, "sites": [["Sc", "2e", 0.0525, 0.25, 0.4232], ["Sc", "2e", 0.1219, 0.25, 0.9813], ["Sc", "2e", 0.4019, 0.25, 0.5566], ["Sc", "2e", 0.5753, 0.25, 0.8996], ["Sc", "2e", 0.766, 0.25, 0.2303], ["Sc", "2e", 0.7876, 0.25, 0.7251], ["As", "2e", 0.4117, 0.25, 0.2946], ["P", "2e", 0.0173, 0.25, 0.175], ["P", "2e", 0.3414, 0.25, 0.9234], ["P", "2e", 0.7864, 0.25, 0.4795]], "relaxed_in": "r²SCAN", "before_relaxation": {"source": "a calculated one from the Alexandria database", "space_group": "P2_1/m", "cell": {"a": 10.334, "b": 3.842, "c": 10.763, "beta": 109.46}, "sites": [["Sc", "2e", 0.0463, 0.25, 0.4171], ["Sc", "2e", 0.119, 0.25, 0.9785], ["Sc", "2e", 0.3979, 0.25, 0.5542], ["Sc", "2e", 0.5747, 0.25, 0.899], ["Sc", "2e", 0.7519, 0.25, 0.2284], ["Sc", "2e", 0.7879, 0.25, 0.7245], ["As", "2e", 0.4169, 0.25, 0.2958], ["P", "2e", 0.0163, 0.25, 0.1743], ["P", "2e", 0.3417, 0.25, 0.9275], ["P", "2e", 0.7923, 0.25, 0.4816]]}}, "notes_on_the_results": {"notes": ["Through its 0 to 3 As and 2 to 4 P, each Sc shares edges with 4 to 9 Sc, and corners with 12 to 14 Sc (Sc–P/As–Sc 81 to 176°).", "No lower state came from starting with parallel or opposed spins. The first, coarse run had moments, which died in the relaxation."]}, "run_times": {"relaxation_and_ground_state": ["The learned potential PET-MAD, first guess at the structure, which DFT may not use (20 atoms): 11 s on 4 vCPUs (AMD EPYC).", "r²SCAN single point (20 atoms, 24 k-points, spin-polarised): 87 s on 4 vCPUs (Intel Xeon).", "r²SCAN single point, 12 runs: from 10 s (20 atoms, 84 k-points, light settings) to 88 s (40 atoms, 50 k-points, spin-polarised, light settings) on 16 vCPUs, summing to 6.7 min.", "r²SCAN relaxation, 2 runs (20 atoms, 90 k-points, spin-polarised, 7 steps): 58 to 95 s each on 16 vCPUs.", "r²SCAN single point with band energies (20 atoms, 120 k-points, bands at 186 k-points): 59 s on 16 vCPUs (Intel Xeon).", "Together these used 2.8 vCPU-hours."]}}